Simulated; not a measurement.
{"property": "migration barrier of a dopant or an impurity", "host": "ZnO", "host_structure": "wurtzite", "guest": "Mo", "defect": "interstitial Mo", "charge": 4, "unpaired_electrons": 2, "choice_of_charge": "A rough first look in r²SCAN tried the charges +6, +5, +4, +3 and +2. This one was taken as the lowest of those over part of the gap. It needn't be the stable one at a given Fermi level.", "definition": "The highest point of the lowest path that was found on which the guest can travel without end in at least one direction, counted from the defect's lowest form (a form is a relaxed local minimum), at a fixed charge and spin. As for diffusion in equilibrium, the path needn't pass through that form, though a guest that starts there has to get out of it first. The guest may take a host atom's site while that atom stays beside it (within 3.3 Å for the lowest form, unless the path has a lower one, and about 4.7 Å on the way, or 0.3 Å more in the larger cell). It leaves out the energy to form the defect, and any trapping at others.", "method": "Plane-wave PAW DFT in our DFT code, on the host's r²SCAN lattice, with the supercell fixed and all atoms free. Forms were relaxed from many starts and joined by climbing-image elastic bands, in r²SCAN at 420 eV, in 96 sites with one mean-value k-point. The search then went on from its low forms and hops in 300 sites with one mean-value k-point. In all it took 158 relaxations and 132 bands in r²SCAN. r²SCAN's barrier is from single points on the deciding structures, at 520 eV with 2×2×2 k-points. HSE06's adds to each of those the change from r²SCAN to HSE06 in the 96-site cell, where both relaxed the forms and the bands. HSE06 had no search of its own. The number of unpaired electrons was held, and a path on which it changes could be lower. A charged cell has a uniform background, and no correction, which would nearly cancel in a barrier. There is no zero-point, thermal, spin–orbit or added dispersion term.", "known_errors": "Against measured barriers of interstitials, r²SCAN missed 13 in covalent semiconductors, mostly silicon, by 0.11 eV on average (at worst 0.75 too low); 5 of H, Li and He in TiO₂, SnO₂ and In₂O₃ by 0.42 eV on average (at worst 1.15 too low); and 10 loosely measured ones, most in nitrides, by 0.43 eV on average (at worst 1.15 too low). HSE06 did about as well. None was of a halogen or in HfO₂, ZrO₂ or Al₂O₃, and a measured barrier can include trapping or be along a harder direction. The search can miss a lower form or path. A second one, with other random starts and twice the effort, moved 3 of 97 barriers by over 0.1 eV. VASP, on the same structures, came within 0.02 eV of 18 r²SCAN barriers of closed-shell defects in hosts with a gap, on average, and 0.11 at worst.", "doubts": ["Some of these results are doubtful; see the notes after them."], "migration_barrier_eV": {"r2SCAN": 1.06, "HSE06": 1.13}, "r2SCAN_barrier_is_for_travel": "within the (0 0 1) plane", "directions": {"about": "These are r²SCAN's as relaxed, and those by extent count from form A. Directions and planes are in the conventional cell, and stand for their equivalents, which together may span more dimensions than one path does. All but the lowest had a lighter search, and so are upper bounds.", "r2SCAN_barriers_by_extent_of_travel_eV": {"within the (0 0 1) plane": 1.06, "in all three dimensions": 1.12}}, "path": {"about": "Structures and energies here are r²SCAN's as relaxed, before the final single points, and energies count from form A. A letter stands for all of a form's copies by symmetry, and a hop may be taken either way. Up to five of the lowest forms are listed, with those on the path. Other atoms than those named may lie well off their sites.", "forms": {"A": {"r2SCAN_energy_eV": 0.0, "is": "Mo on a site of Zn, with a displaced Zn atom 3.1 Å from it. Nearest to the guest are 4 O at 1.89 to 1.97 Å."}, "B": {"r2SCAN_energy_eV": 0.0, "is": "Mo 0.5 Å from a site of Zn, with a displaced Zn atom 2.8 Å from it. Nearest to the guest are 3 O at 1.90 to 1.93 Å and 2 O at 2.14 to 2.15 Å."}, "C": {"r2SCAN_energy_eV": 0.03, "is": "Mo 0.3 Å from a site of Zn, with a displaced Zn atom 2.9 Å from it. Nearest to the guest are 4 O at 1.89 to 1.97 Å."}, "D": {"r2SCAN_energy_eV": 0.04, "is": "Mo 0.4 Å from a site of Zn, with a displaced Zn atom 2.8 Å from it. Nearest to the guest are 3 O at 1.90 to 1.93 Å and 2 O at 2.16 Å."}, "E": {"r2SCAN_energy_eV": 0.05, "is": "Mo 0.5 Å from a site of Zn, with a displaced Zn atom 2.7 Å from it. Nearest to the guest are 5 O at 1.89 to 2.25 Å."}, "F": {"r2SCAN_energy_eV": 0.35, "is": "Mo between the sites. Nearest to the guest are 6 O at 1.94 to 2.20 Å."}}, "hops": [{"hop": 1, "between": ["C", "A"], "largest_moves": "Zn by 0.9 Å, Zn by 0.7 Å and Zn by 0.7 Å", "r2SCAN_energies_along_it_eV": [0.03, 0.1, 0.06, 0.03, 0.0]}, {"hop": 2, "between": ["C", "F"], "largest_moves": "Zn by 1.8 Å, Mo by 1.8 Å and Zn by 1.0 Å", "r2SCAN_energies_along_it_eV": [0.03, 0.47, 0.58, 0.69, 1.06, 0.62, 0.35], "is_the_highest": true, "its_moments_or_occupations_change_on_the_way": true}], "a_sequence_of_hops_that_repeats": [1, 2, 2, 1], "at_the_highest_saddle": "Nearest to the guest are 4 O at 1.89 to 2.07 Å."}, "r2SCAN_as_relaxed_by_sites_in_the_supercell_eV": {"96": 1.11, "300": 1.06, "96, for the larger cell's form and saddle": 1.11}, "structures": {"about": "The cells are the host's r²SCAN ones. The atoms are those within 4.5 Å of the guest, in Å from it, as r²SCAN relaxed them. The saddle needn't lie beside the lowest form.", "space_group": "P6_3mc (186)", "conventional_cell_ang": [[3.235, 0.0, 0.0], [-1.618, 2.802, 0.0], [0.0, 0.0, 5.211]], "supercell_ang": [[0.0, 0.0, -15.634], [8.088, -14.008, 0.0], [-8.088, -14.008, 0.0]], "lowest_form": ["Mo 0.00 0.00 0.00", "O 1.53 -0.88 -0.68", "O -0.10 0.06 1.90", "O -0.28 1.80 -0.75", "O -1.70 -0.65 -0.75", "Zn -2.21 1.28 -1.83", "Zn 1.64 -0.94 2.64", "O -0.06 0.04 -3.26", "Zn 1.56 -2.89 -0.05", "Zn 3.28 0.10 -0.05", "Zn -1.75 -2.80 -0.06", "Zn 1.55 2.92 -0.06", "Zn 1.61 -0.93 -2.79", "Zn -1.77 -0.93 2.70", "Zn -0.08 2.00 2.70", "Zn 0.06 1.95 -2.90", "Zn -1.66 -1.03 -2.90", "Zn -3.53 0.04 0.19", "Zn -1.80 3.04 0.19", "O 1.51 -2.73 1.90", "O 3.12 0.06 1.90", "O -0.12 -3.63 -0.71", "O 3.09 1.92 -0.71", "O -1.71 -2.69 1.88", "O 1.48 2.83 1.88", "O -3.31 1.91 -0.43", "O -3.33 0.05 2.08", "O -1.71 2.86 2.08", "Zn -0.11 -3.69 2.55", "Zn 3.14 1.94 2.55"], "highest_saddle": ["Mo 0.00 0.00 0.00", "O -0.04 1.09 1.55", "O -1.52 0.05 -1.14", "O 1.64 0.14 -1.06", "O 1.17 -1.34 1.06", "O -1.64 -1.56 1.30", "Zn -1.76 -2.01 -0.64", "Zn 1.76 -2.00 -0.74", "Zn 1.77 0.19 2.24", "Zn -1.85 0.19 2.24", "O -0.01 -2.62 -1.28", "Zn 1.27 1.75 -2.05", "Zn -0.09 -2.62 2.02", "O 0.06 3.07 -1.40", "Zn -3.27 1.12 -0.60", "Zn -1.56 0.19 -3.24", "Zn 3.44 1.08 -0.46", "Zn -0.02 3.07 2.04", "O -3.26 1.13 1.36", "O 3.25 1.11 1.45", "O 0.12 1.19 -3.71", "Zn -1.60 3.87 -0.66", "Zn -0.03 -2.69 -3.28", "Zn 1.70 0.02 -3.99", "O 3.05 2.83 -1.32", "Zn 1.59 4.04 -0.55", "O -1.61 3.89 1.32", "O 1.63 0.17 4.12", "O -1.63 0.19 4.12", "O 1.61 3.91 1.38", "O -1.60 -1.66 -3.82"]}, "notes_on_the_results": {"doubts": ["In r²SCAN a form with the displaced host atom further from the guest, or the host further rearranged, lies up to 0.8 eV below the lowest compact form. It isn't the zero here, so the barrier may be too low by that much, or the defect may break up before it travels."]}, "warnings_in_any_run_including_those_set_aside": {"cutoff_below_recommended": "The cutoff of 420 eV is below the recommended 500 eV.", "changed_orbitals": "An atom's p, d or f electrons moved to other orbitals or atoms between two SCF runs.", "changed_spin": "The magnetic moment of an atom or the cell changed by 0.4 Bohr magnetons between two SCF runs.", "neb_end_point": "The first end point is at least 0.582 eV higher than another geometry on the same side of the energy maximum, so the barrier from this end point is underestimated.", "neb_electronic_states": "The barrier may be based on energies from two different electronic states.", "barrier_in_doubt": "The path is highest at an end point, so it has no barrier, to the accuracy of force_tolerance."}, "run_times": ["a first look at one charge, with several r²SCAN relaxations side by side, in our DFT code (97 atoms): 535 s on 16 vCPUs (AMD EPYC).", "a stretch of the search, which is many r²SCAN relaxations and elastic bands, in our DFT code, 8 runs (97 atoms): 2,314 to 7,329 s each on 16 vCPUs (AMD EPYC).", "r²SCAN single point, in our DFT code, 4 runs (97 atoms): 17 to 22 s each on 16 vCPUs (AMD EPYC).", "a stretch of the search, which is many r²SCAN relaxations and elastic bands, in our DFT code, 6 runs (301 atoms): 2,451 to 7,415 s each on 32 vCPUs (AMD EPYC).", "r²SCAN single point, at the higher cutoff and on the finer mesh, in our DFT code, 4 runs (301 atoms): 820 to 1,467 s each on 16 vCPUs (AMD EPYC).", "relaxations in r²SCAN and then in HSE06, in our DFT code, 3 runs (97 atoms): 232 to 252 s each on 16 vCPUs (AMD EPYC).", "elastic bands in r²SCAN and then in HSE06, with their ends' relaxations, in our DFT code (97 atoms): 2,134 s on 16 vCPUs (AMD EPYC).", "HSE06 single point, in our DFT code (97 atoms): 194 s on 16 vCPUs (AMD EPYC)."]}